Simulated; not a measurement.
{"formula": "Ba2S", "space_group": "P4/nmm", "property": "orbital make-up of the electronic states", "method": {"name": "r²SCAN+rVV10, with Löwdin's projections of the states", "program": "our DFT code", "known_error": "In our tests on 61 crystals, our DFT code and VASP agreed within 0.05 eV on a centre and 1 point on a share nine times in ten, but another choice of orbitals often changes a share by 10 to 60% of itself, and typically moves a centre by 0.1 eV, or by 0.3 for an early metal's d and 0.7 for a metal's p."}, "notes": ["Our DFT code projects the states on free atoms' orbitals, made orthogonal by Löwdin's method, and our own script averages over energy, so counts and shares are approximate.", "A shell's centre is the mean energy of the middle 80% of its filled states, over all its element's atoms, and its marks are the means around their 10% and 90% points. Its count includes its share of the bonds, so a formally empty shell has one too.", "Energies are from the Fermi level, and states are counted down to −17 eV. A shell may have gaps between its marks, so its centre is a mean and needn't be a level. Weight in a distant band can pull a mark far out, and the centre too.", "Densities of states are of both spins, and are converged to about 5%, except beside narrow peaks and in dips. Those at the Fermi level are averaged over about 0.1 eV, so beside a steep edge they take in its tail.", "The rest of the states lies in shells that aren't named, such as most elements' outer s, or in no orbital, as between the atoms. Most metals' empty p shells aren't projected on, so their neighbours' counts and shares take in part of that weight.", "The empty d shell of Ba is projected on for the shares, and not for the counts.", "The d shell of Ba is wide enough to take in part of the neighbours' states, so its weight at the Fermi level can be too high.", "These states are calculated without spin–orbit coupling, which would split Ba 5p."], "caution": "The crystal's structure or ground state is in some doubt; see the notes after the results.", "structure": {"origin_choice": 2, "cell": {"a": 4.521, "c": 12.633}, "sites": [["Ba", "2c", 0.25, 0.25, 0.1222], ["Ba", "2c", 0.25, 0.25, 0.6235], ["S", "2c", 0.25, 0.25, 0.8732]], "relaxed_in": "r²SCAN+rVV10", "starting_structure": "a calculated one from the Open Quantum Materials Database"}, "values": {"filled_shells": {"Ba 5p": {"electrons_per_atom": 6.0, "centre_eV": -14.53, "lower_mark_eV": -15.0, "upper_mark_eV": -14.0}, "S 3p": {"electrons_per_atom": 5.5, "centre_eV": -3.73, "lower_mark_eV": -4.3, "upper_mark_eV": -3.3}}, "states_at_the_fermi_level_per_eV_per_atom": 0.53, "mean_states_per_eV_per_atom_in_ranges_from_the_fermi_level": {"−1.5 to 0 eV": 0.4, "−0.3 to 0 eV": 0.52, "0 to 0.3 eV": 0.63, "0 to 1.5 eV": 0.98}, "shares_at_the_fermi_level_percent": {"Ba 5d": 87, "S 3p": 1, "the rest": 11}, "states_at_the_fermi_level_per_eV_per_atom_of_its_element": {"Ba 5d": 0.69, "S 3p": 0.024}}, "ground_state": {"method": "r²SCAN+rVV10", "program": "our DFT code", "energy_above_hull_meV_per_atom": null, "magnetic_order": "antiferromagnetic"}, "notes_on_the_results": {"notes": ["Within 1.5 eV of the Fermi level the density of states, per eV and atom and averaged over about 0.1 eV, is highest (1.27) at +0.70 eV. Within 1.5 eV of the Fermi level it is lowest (0.12) at the lower end of that range.", "The remaining notes are on the crystal's structure and ground state.", "The spin density's absolute value adds up to 0.88 μB per formula unit, and the moments within atomic spheres, without their signs, to 0.06. Before it's relaxed, this state lies 21 meV per atom below the one without spin. Another pattern of the spins is too close in energy to rank, so the pattern is in doubt, and with it the bands near the Fermi level. DFT often gives a metal weak moments that the real one lacks, so this one's may not be real.", "The lowest ferrimagnetic state lies 2.4 meV per atom above this one, with the full k-points and before either is relaxed.", "In its magnetic order, a distortion strains the crystal by up to 0.8% and shifts atoms by up to 0.03 Å, which is averaged out in the structure that is given.", "The energy above the hull has no value, since the competing phases weren't searched for spins that no one atom holds, which could lower them too. The crystal's state without spin lies at least 62 meV per atom above the hull, by our list of measured and predicted phases in the same method, and perhaps much more."]}, "run_times": {"this_property": ["Our DFT code, r²SCAN+rVV10 single point with density of states, 4 runs (12 atoms, 96 k-points, 720-point k-mesh for the density of states, spin-polarised): 5.1 to 5.6 min each on 16 vCPUs (Intel Xeon), summing to 21 min.", "Of these, the runs added for the analysis of the shells (methods run: r²SCAN+rVV10) used 2.9 vCPU-hours.", "Of these, the runs added for the analysis of the Fermi level (methods run: r²SCAN+rVV10) used 2.8 vCPU-hours.", "A calculation may also rest on runs that weren't added for it."]}}